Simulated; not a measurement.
{"formula": "Y3Si6N11", "space_group": "P4bm", "property": "quasiparticle band gap", "method": {"name": "G₀W₀ from r²SCAN, without phonons or spin–orbit coupling, but for the values that name the coupling", "program": "dft", "known_error": "In our tests on 44 semiconductors without heavy atoms, none an oxide, G₀W₀ from r²SCAN missed the measured band gap by 0.15 eV on average, and was more often too wide."}, "notes": ["For the gap with spin–orbit coupling, each band edge is moved as the coupling moves it in r²SCAN.", "Excitons absorb light below this gap: by some tens of meV in a covalent semiconductor, by up to several tenths of an eV in an oxide, and by 1 to 4 eV where molecular ions or separate groups, such as NO₂⁻ or VO₄³⁻, hold them.", "The DFT code gives the quasiparticle levels, and our own scripts extrapolate them in plane waves and k-points and interpolate them onto a denser mesh of k-points."], "caution": "Some of these results are doubtful; see the notes after them.", "structure": {"cell": {"a": 9.9, "c": 4.85}, "sites": [["Y", "2a", 0, 0, 0], ["Y", "4c", 0.1826, 0.6826, 0.0128], ["Si", "4c", 0.3809, 0.8809, 0.07], ["Si", "8d", 0.0798, 0.2083, 0.5579], ["N", "2b", 0.5, 0, 0.1012], ["N", "4c", 0.3476, 0.8476, 0.7218], ["N", "8d", 0.0791, 0.2235, 0.2036], ["N", "8d", 0.0793, 0.8189, 0.6799]], "relaxed_in": "r²SCAN", "starting_structure": "a calculated one from the Materials Project"}, "values": {"band_gap_eV": 4.8, "gap_type": "indirect, but nearly direct", "valence_top_at": "Z", "conduction_bottom_at": "Γ", "least_direct_gap_eV": 4.86, "least_direct_gap_at": "Z", "numerical_error_eV": 0.07, "quasiparticle_weight_at_valence_top": 0.79, "quasiparticle_weight_at_conduction_bottom": 0.82, "gap_between_the_same_states_in_r²SCAN_eV": 3.54, "gap_between_the_same_states_with_bare_exchange_eV": 11.5, "band_gap_with_spin_orbit_eV": 4.8, "least_direct_gap_with_spin_orbit_eV": 4.86}, "ground_state": {"method": "r²SCAN", "program": "dft", "energy_above_hull_meV_per_atom": 0, "band_gap_eV": 3.5, "magnetic_order": "none"}, "notes_on_the_results": {"notes": ["Those differ slightly, which adds to the error of any difference between the runs, and can by itself fail a check.", "On 16 k-points, with the screening and the empty bands cut off at 100 eV, G₀W₀'s gap is an unconverged 4.41 eV. Extrapolating the mesh, from 4 and 16 points, changes that by 0.00 eV. Extrapolating the basis, by runs with harder PAW files and cutoffs of up to 260 eV on a coarser mesh, and by a remainder that is fitted to higher cutoffs in small cells, changes it by +0.39 eV. The numerical error is about ±0.07 eV, mostly from the basis.", "Spin–orbit coupling changes r²SCAN's gap by under 0.02 eV."]}, "run_times": {"this_property": ["G₀W₀@r²SCAN quasiparticle energies with their ground state, 2 runs (40 atoms, 1,191 bands, 100 eV screening cutoff): 34 s (2 k-points) and 2.0 min (4 k-points) on 4 vCPUs (AMD EPYC).", "G₀W₀@r²SCAN quasiparticle energies with their ground state (40 atoms, 16 k-points, 1,191 bands, 100 eV screening cutoff): 2.7 min on 16 vCPUs (AMD EPYC).", "G₀W₀@r²SCAN quasiparticle energies with their ground state (40 atoms, 2 k-points, 1,273 bands, 105 eV screening cutoff): 36 min on 4 vCPUs (Intel Xeon).", "G₀W₀@r²SCAN quasiparticle energies with their ground state (40 atoms, 2 k-points, 2,400 bands, 165 eV screening cutoff): 12 min on 16 vCPUs (Intel Xeon).", "G₀W₀@r²SCAN quasiparticle energies with their ground state (40 atoms, 2 k-points, 4,637 bands, 260 eV screening cutoff): 16 min on 60 vCPUs (AMD EPYC).", "r²SCAN single point with band energies (40 atoms, 24 k-points, bands at 1 k-point): 23 s on 4 vCPUs (Intel Xeon).", "r²SCAN+SOC single point with band energies (40 atoms, 24 k-points, with a search for the band edges over many further k-points): 30 s on 16 vCPUs (AMD EPYC).", "Together these used 22 vCPU-hours."]}}